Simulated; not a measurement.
{"formula": "CsGeTaS5", "space_group": "P-1", "property": "lattice thermal conductivity", "of": {"temperature_K": 300}, "method": {"name": "harmonic phonons by finite displacements in r²SCAN+rVV10", "program": "Our DFT code for the forces and phonopy 4.13 for the interpolation, with our own scripts for the force constants and sums", "known_error": "In our tests of r²SCAN, 11 of 136 crystals with a measured structure had an imaginary mode, and in 7 crystals whose lowest mode was at 20i to 73i cm⁻¹, VASP's lay within 9 cm⁻¹ of it."}, "notes": ["The values leave out spin–orbit coupling.", "The remaining notes are on the crystal's structure and ground state.", "The gap in r²SCAN+rVV10 is typically 20 to 30% too narrow, by our tests."], "caution": "Some of these results are doubtful; see the notes after them.", "values": {"conductivity_W_per_m_K": null}, "structure": {"cell": {"a": 7.036, "b": 7.181, "c": 9.189, "alpha": 69.43, "beta": 77.63, "gamma": 74.09}, "sites": [["Cs", "2i", 0.0921, 0.3666, 0.3175], ["Ge", "2i", 0.4786, 0.7036, 0.3749], ["Ta", "2i", 0.2606, 0.9712, 0.9949], ["S", "2i", 0.0671, 0.7736, 0.9663], ["S", "2i", 0.1918, 0.8695, 0.2897], ["S", "2i", 0.2832, 0.1265, 0.7054], ["S", "2i", 0.4261, 0.6162, 0.6396], ["S", "2i", 0.4268, 0.2467, 0.9945]], "relaxed_in": "r²SCAN+rVV10", "starting_structure": "a calculated one from the Materials Project"}, "ground_state": {"method": "r²SCAN+rVV10", "program": "our DFT code", "energy_above_hull_meV_per_atom": 0, "magnetic_order": "none"}, "notes_on_the_results": {"notes": ["No conductivity was calculated, since the Boltzmann equation needs every phonon to be real.", "There are imaginary modes at 4 of the 8 wavevectors that were calculated. The lowest calculated mode is 92i cm⁻¹ at Γ. It has 54% of its kinetic energy on S and 43% on Ta, and moves the atoms mostly along a. S moves furthest. So the crystal would distort at 0 K, unless zero-point motion prevents it. Heat can make such a structure stable, which harmonic phonons can't show."]}, "run_times": {"this_property": ["Our DFT code, r²SCAN+rVV10 single point, 217 runs: from 9 s (16 atoms, 96 k-points) to 47 s (32 atoms, 48 k-points) on 16 vCPUs, summing to 99 min.", "Our DFT code, r²SCAN DFPT permittivity and Born charges with their ground state (16 atoms, 60 k-points, further k-points of its own for the field's response): 85 s on 16 vCPUs (AMD EPYC).", "phonopy, phonon spectrum and thermal properties from given force constants (16 atoms): 5 s on 4 vCPUs (AMD EPYC).", "phonopy, phonon density of states from given force constants (16 atoms): 2 s on 4 vCPUs (AMD EPYC).", "Together these used 27 vCPU-hours."]}}